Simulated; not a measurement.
{"formula": "K4NaNp3O12", "space_group": "Im-3m", "property": "band gap", "method": {"name": "HSE06, without phonons or spin–orbit coupling", "program": "dft", "known_error": "We have no test on such magnets, and in our tests on four magnetic dioxides of actinides HSE06 missed the measured gap by 0.3 eV on average."}, "notes": ["Whether the gap is direct is left open, since the calculated cell is nearly 4 copies of a smaller one, whose bands it folds together.", "Spin–orbit coupling, which is left out, splits a partly filled f shell, and may change this gap markedly.", "The remaining notes are on the crystal's structure and ground state.", "A partly filled 5f shell has several states in r²SCAN, and a calculation can end in one that is up to 0.1 eV per atom above the lowest, with another gap and another ranking of the magnetic orders.", "The ground state's moments on neptunium are the spins alone, without the orbital moments that spin–orbit coupling brings. The real moments on neptunium, and their order, may be quite different, or they may vanish.", "r²SCAN puts the filled 5f levels of neptunium too high and the empty ones too low, so the real gap may be much wider than r²SCAN's, as it was by 1.5 to 2 eV in our tests of three dioxides.", "r²SCAN can choose the wrong magnetic order, or give one to a crystal that really has none."], "caution": "The crystal's structure or ground state is in some doubt; see the notes after the results.", "structure": {"cell": {"a": 8.557}, "sites": [["K", "8c", 0.25, 0.25, 0.25], ["Na", "2a", 0, 0, 0], ["Np", "6b", 0, 0.5, 0.5], ["O", "12d", 0.25, 0, 0.5], ["O", "12e", 0.2814, 0, 0]], "relaxed_in": "r²SCAN", "starting_structure": "a calculated one from the Alexandria database"}, "values": {"band_gap_eV": 2.95, "gap_type": null, "least_direct_gap_eV": null, "band_gap_with_spin_orbit_eV": null}, "ground_state": {"method": "r²SCAN", "program": "dft", "energy_above_hull_meV_per_atom": 0, "band_gap_eV": 0.49, "band_gap_with_spin_orbit_eV": 0.34, "magnetic_order": "antiferromagnetic"}, "notes_on_the_results": {"notes": ["HSE06 with spin–orbit coupling isn't set up here for magnets. The change that the coupling makes in r²SCAN would leave a gap of 2.80 eV, but what it does to this partly filled shell there needn't hold in HSE06.", "The remaining notes are on the crystal's structure and ground state.", "A distortion to a lower symmetry shifts atoms by up to 0.06 Å, which is averaged out in the structure that is given."]}, "run_times": {"this_property": ["HSE06 single point with band energies, 2 runs (20 atoms, 3×3×3 k-mesh, spin-polarised): 5.3 min (bands at 4 k-points) and 7.5 min (bands at 5 k-points) on 16 vCPUs (Intel Xeon).", "PBEsol+U single point, 2 runs (20 atoms, 2×2×2 k-mesh, spin-polarised): 20 to 25 s each on 4 vCPUs (Intel Xeon).", "PBEsol+U search for the lowest filling of the orbitals (20 atoms, 2×2×2 k-mesh, spin-polarised, light settings): 85 s on 4 vCPUs (Intel Xeon).", "Together these used 3.6 vCPU-hours."]}}